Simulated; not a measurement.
{"formula": "SrAg2Al2", "space_group": "P4/nmm", "property": "relaxed structure and formation energy", "method": {"name": "r²SCAN", "program": "dft", "known_error": "On alloys and other crystals with few anions or none in our tests, it missed measured formation enthalpies by 0.05 eV per atom and volumes by 1.5% on average. Its competing phases and elements may have used any of our builds. Put on one zero, their energies agreed within 0.13 meV per atom in nine of ten, but about one magnetic run in fifty ended in another state."}, "notes": ["A learned potential took the relaxation's first steps, and DFT finished it. No distortion of lower symmetry was looked for, except any that an order of spins or orbitals brings, so the crystal may be unstable against one.", "The hull is built from a list of measured and predicted phases of these elements, in the same method. Most of those were relaxed by a learned potential and then loosely by DFT, which in a few left the potential's cell as it was.", "In our tests the cohesive energies of 22 transition metals missed by 0.4 eV per atom on average, and a compound carries its elements' errors in proportion.", "The states at the Fermi level are averaged over about 0.1 eV.", "A label such as Ag1 counts that element's sites, in the structure's order.", "The formation energy is relative to fcc Sr (ferromagnetic in r²SCAN, unlike the real metal; the moments lower that metal by about 8 meV per Sr atom), fcc Ag and fcc Al.", "Our list of phases has no other structure of this formula, so none was compared."], "values": {"formation_energy_eV_per_atom": -0.253, "energy_above_hull_meV_per_atom": 46, "cohesive_energy_eV_per_atom": 3.2, "band_gap_eV": 0.0, "states_at_fermi_level_per_eV_per_atom": 0.46, "unenhanced_sommerfeld_coefficient_mJ_per_K2_per_mol_of_atoms": 1.07, "density_g_per_cm3": 5.4, "volume_Å3_per_atom": 21.99, "magnetic_order": "none", "dimensions_of_bonding": 3, "is_polar": false, "nearest_neighbours_Å": {"Ag–Al": 2.62, "Sr–Ag": 3.42}, "neighbours": {"Sr": "8 Ag (4 at 3.42 and 4 at 3.53 Å) and 8 Al (4 at 3.45 and 4 at 3.54 Å)", "Ag1": "4 Al at 2.62 Å, 4 Ag at 3.17 Å and 4 Sr at 3.53 Å [distorted cuboctahedron]", "Ag2": "5 Al (1 at 2.66 and 4 at 2.67 Å) and 4 Sr at 3.42 Å", "Al1": "4 Ag at 2.67 Å, 4 Al at 3.17 Å and 4 Sr at 3.54 Å [distorted cuboctahedron]", "Al2": "5 Ag (4 at 2.62 and 1 at 2.66 Å) and 4 Sr at 3.45 Å"}, "lowest_mixture_of_other_formulas": [{"formula": "SrAg2Al3", "space_group": "P6/mmm", "share_of_atoms": 0.8, "formation_energy_eV_per_atom": -0.302, "structure_is_from": "Alexandria"}, {"formula": "SrAg2", "space_group": "Imma", "share_of_atoms": 0.2, "formation_energy_eV_per_atom": -0.287, "structure_is_from": "the Materials Project"}], "energy_above_that_mixture_meV_per_atom": 46}, "structure": {"origin_choice": 2, "cell": {"a": 4.485, "c": 10.929}, "sites": [["Sr", "2c", 0.25, 0.25, 0.2499], ["Ag", "2a", 0.75, 0.25, 0], ["Ag", "2c", 0.25, 0.25, 0.6322], ["Al", "2b", 0.75, 0.25, 0.5], ["Al", "2c", 0.25, 0.25, 0.8753]], "relaxed_in": "r²SCAN", "before_relaxation": {"source": "a calculated one from the Alexandria database", "space_group": "P4/nmm", "origin_choice": 2, "cell": {"a": 4.475, "c": 11.184}, "sites": [["Sr", "2c", 0.25, 0.25, 0.2512], ["Ag", "2a", 0.75, 0.25, 0], ["Ag", "2c", 0.25, 0.25, 0.6336], ["Al", "2b", 0.75, 0.25, 0.5], ["Al", "2c", 0.25, 0.25, 0.872]]}}, "notes_on_the_results": {"notes": ["The relaxed crystal is itself among the listed phases, one built by analogy with a form of SrAu₂Al₂.", "No lower state came from starting with parallel spins."]}, "run_times": {"relaxation_and_ground_state": ["The learned potential PET-MAD, first guess at the structure, which DFT may not use (10 atoms): 12 s on 4 vCPUs (AMD EPYC).", "r²SCAN single point, 5 runs (10 atoms): from 9 s (144 k-points, light settings) to 16 s (384 k-points) on 4 vCPUs (AMD EPYC), summing to 67 s.", "r²SCAN relaxation (10 atoms, 192 k-points, 5 steps): 10 s on 16 vCPUs (AMD EPYC).", "r²SCAN single point with band energies (10 atoms, 196 k-points, bands at 121 k-points): 8 s on 16 vCPUs (AMD EPYC).", "Together these used 10 vCPU-minutes."]}}